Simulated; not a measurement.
{"formula": "YScSb2", "space_group": "P4/mmm", "property": "plasma frequency and Fermi velocity", "method": {"name": "r²SCAN+rVV10", "program": "The DFT code and BoltzTraP2 26.3.1", "known_error": "In our tests on 28 metals, its plasma frequencies missed the measured ones by 13% in the median and were mostly too high, most of all in the magnets Fe and FeSn, at 1.7 and 2.6 times the measured."}, "notes": ["BoltzTraP2 interpolated the bands from 7696 irreducible k-points. The sums over the Fermi surface are at 300 K, without spin–orbit coupling. The plasma frequency is Drude's, unscreened. All electrons are taken to have one mean free path λ, which isn't calculated. Correlations that make electrons heavier are left out."], "caution": "The crystal's structure or ground state is in some doubt; see the notes after the results.", "structure": {"cell": {"a": 4.269, "c": 6.035}, "sites": [["Y", "1a", 0, 0, 0], ["Sc", "1d", 0.5, 0.5, 0.5], ["Sb", "1b", 0, 0, 0.5], ["Sb", "1c", 0.5, 0.5, 0]], "relaxed_in": "r²SCAN+rVV10", "starting_structure": "a calculated one from the Alexandria database"}, "values": {"plasma_frequency_eV": 2.18, "rms_fermi_velocity_1e5_m_per_s": 6.27, "resistivity_times_mean_free_path_1e-16_ohm_m2": 67.4, "lowest_plasma_frequency_eV": 2.06, "highest_plasma_frequency_eV": 2.39, "resistivity_times_mean_free_path_along_best_axis_1e-16_ohm_m2": 57.2, "resistivity_times_mean_free_path_along_worst_axis_1e-16_ohm_m2": 73.9}, "ground_state": {"method": "r²SCAN+rVV10", "program": "dft", "energy_above_hull_meV_per_atom": 39, "magnetic_order": "none"}, "notes_on_the_results": {"notes": ["The plasma frequency is 2.06 eV in the ab plane and 2.39 along c, with a root mean square of 2.18. On their own k-mesh, these sums have 0.13 states per eV and atom at the Fermi level.", "The resistivity times λ is 73.9 × 10⁻¹⁶ Ω m² in the ab plane and 57.2 along c, with a harmonic mean of 67.4.", "The remaining notes are on the crystal's structure and ground state.", "Another structure of this formula, one from Alexandria in space group R-3m, lies 29 meV per atom below the crystal."]}, "run_times": {"this_property": ["r²SCAN+rVV10 single point with band energies, 7 runs (4 atoms, 392 k-points): from 10 s (bands at 75 k-points) to 14 s (bands at 320 k-points) on 4 vCPUs (Intel Xeon), summing to 83 s.", "r²SCAN+rVV10 single point with band energies, 6 runs (4 atoms, 392 k-points): from 9 s (bands at 432 k-points) to 22 s (bands at 2,816 k-points) on 16 vCPUs (Intel Xeon), summing to 1.8 min.", "BoltzTraP2, band interpolation and Boltzmann transport, 5 runs (4 atoms, 5 bands): from 5 s (432 irreducible k-points) to 71 s (2,816 irreducible k-points) on 4 vCPUs, summing to 98 s.", "BoltzTraP2, band interpolation and Boltzmann transport (4 atoms, 5 bands, 7,696 irreducible k-points): 4.2 min on 32 vCPUs (AMD EPYC).", "Together these used 2.9 vCPU-hours."]}}